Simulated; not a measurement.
{"formula": "Ni2SnP", "space_group": "Pnma", "property": "core-level shift in X-ray photoemission", "of": {"line": "P 2p", "reference": "CoP, in space group 62"}, "method": {"name": "r²SCAN without spin–orbit coupling, with a core electron lifted to the Fermi level on one atom in a supercell of 64 atoms, and the valence electrons relaxed (ΔSCF). Our own script subtracts the reference crystal's result", "program": "VASP 6.6.1", "known_error": "In our tests on 43 lines of metals it missed the measured shifts by 0.3 eV on average, and Pd's and Pt's in intermetallics were about 0.6 too high."}, "notes": ["A positive shift is a higher binding energy than the reference's. The initial-state part is from the level's depth in the ground state, and the screening part is positive where the hole is screened less well than in the reference. Satellites, vibrations and surfaces are left out.", "The level's depth is from the crystal's own cell, and the screening part from two runs of the supercell with the same settings, with the hole and without. There the hole's atom is a species of its own, and the others may have softer PAW files.", "The reference was calculated at its measured structure."], "structure": {"cell": {"a": 12.931, "b": 3.555, "c": 5.046}, "sites": [["Ni", "4c", 0.0795, 0.25, 0.014], ["Ni", "4c", 0.1133, 0.25, 0.5004], ["Sn", "4c", 0.2941, 0.25, 0.2892], ["P", "4c", 0.4577, 0.25, 0.7862]], "relaxed_in": "r²SCAN", "starting_structure": "a calculated one from the Materials Project"}, "values": {"binding_energy_from_the_fermi_level_eV": 128.9, "binding_energy_shift_eV": -0.6, "initial_state_part_eV": -0.56, "screening_part_eV": -0.04, "counted_from": "the Fermi level", "reference_counted_from": "the Fermi level"}, "ground_state": {"method": "r²SCAN", "program": "our DFT code", "energy_above_hull_meV_per_atom": 0, "magnetic_order": "none"}, "run_times": {"this_property": ["VASP, r²SCAN ground state with its core levels, 2 runs: 2.0 min (8 atoms, 924 k-points) and 10 min (16 atoms, 384 k-points) on 16 vCPUs (AMD EPYC).", "VASP, r²SCAN ΔSCF core-level binding energy from a ground state and a core-hole run, 2 runs (64 atoms): 20 min (3×3×3 k-mesh) and 28 min (32 k-points) on 16 vCPUs.", "Together these used 16 vCPU-hours.", "Its runs, timed or not, include those on its reference."]}}